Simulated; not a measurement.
{"formula": "TaW7", "space_group": "Im-3m", "property": "barrier to an atom's migration", "of": {"atom": "W", "mechanism": "vacancy", "path": "the easiest"}, "method": {"name": "r²SCAN in a supercell, on paths from nudged elastic bands in the learned potential PET-MAD", "program": "The DFT code, with UPET 0.3.1 and ASE 3.30 for the paths"}, "notes": ["The barrier is the least energy, above the lowest form of one isolated vacancy, at which the hops that were found join into an endless path. The energy to make the vacancy, its binding to other defects, and zero-point motion are left out.", "The supercell has 64 atoms and repeats every 11.0 Å, with the crystal's lattice held. The vacancy is neutral, since the crystal is a metal.", "The potential's own values and the size corrections come from structures that the learned potential PET-MAD relaxed and DFT didn't. The potential was trained on r²SCAN.", "Each energy has its own size correction, for the strain between the defect and its periodic copies, which the potential finds in a cell of 256 atoms.", "An element's sites are numbered in the order in which the structure lists them.", "Fixed settings of the search for hops, unless a run says otherwise: BFGS relaxes the defect's forms to 0.015 eV/Å or for 150 steps, whichever comes first. A band starts with 5 to 9 images between its ends, and has springs of 1 eV/Å² and the improved tangent. FIRE moves it to 0.3 eV/Å or for 25 steps, and then, with its top image climbing and looser limits for the others, to 0.04 eV/Å or for 80 steps. A band that passes a resting place is split there. A top image that hasn't settled is then moved on its own, by BFGS. A hop is given up if its ends relax to other places, if over 0.12 eV/Å is left on its top image, or if an atom jumps over 2.2 Å between images. In a larger cell BFGS relaxes each form and saddle to 0.01 eV/Å or for 110 steps, with a saddle kept from moving along its band. Any band still running 120 minutes into the search is stopped, and so is any relaxation at 180 minutes.", "Fixed settings of DFT's correction of a hop: it takes up to 10 quasi-Newton steps, which start from the potential's force constants and move no atom over 0.2 Å. They end once the next is predicted to change the energy by under 0.02 eV, or 0.06 after the last that is allowed, and that change is added. A saddle whose first forces reach 0.15 eV/Å (rms) is also tested by a step off it, if any step is left.", "The values leave out spin–orbit coupling."], "caution": "Some of these results are doubtful; see the notes after them.", "structure": {"cell": {"a": 6.361}, "sites": [["Ta", "2a", 0, 0, 0], ["W", "6b", 0, 0.5, 0.5], ["W", "8c", 0.25, 0.25, 0.25]], "relaxed_in": "r²SCAN", "starting_structure": "an ordered model of a disordered alloy, made by putting other elements into a structure from the Materials Project or the Crystallography Open Database and relaxing it with the learned potential PET-OMat"}, "values": {"barrier_eV": 2.28, "path_crosses_the_crystal": "in all three directions", "hops_calculated_in_DFT": [{"between": "W2 and W1", "length_Å": 2.75, "direction": "along ⟨111⟩", "saddle_above_the_lowest_form_eV": 2.28}], "neighbours_of_the_moving_atom": {"at_the_limiting_saddle": "5 W at 2.68 to 2.73 Å and 1 Ta at 2.70 Å", "nearest_other_atom_there": "Ta at 3.22 Å", "nearest_W_there_had_they_not_moved": "2.59 to 2.71 Å", "nearest_W_when_it_is_on_its_lattice_site": "12 at 2.75 to 3.18 Å"}, "size_correction_in_the_barrier_eV": 0.01, "by_the_learned_potential_alone": {"barrier_eV": 1.9, "energies_along_the_limiting_hop_without_size_correction_eV": [0.0, 0.75, 1.61, 1.84, 1.89, 1.22, 0.55], "limiting_hop_bows_by_Å": 0.0}}, "ground_state": {"method": "r²SCAN", "program": "dft", "energy_above_hull_meV_per_atom": 2, "magnetic_order": "none"}, "notes_on_the_results": {"notes": ["As the potential relaxes it, without DFT, the vacancy is lowest at W2. It is 0.55 eV higher at W1.", "For the vacancy, DFT's energy is that of a structure which the potential relaxed and DFT didn't, since DFT's forces on it were already small. Only hops between W's own sites were tried, though in an alloy a path through another element's may be lower.", "On the potential's vacancy and saddle, r²SCAN found forces of 0.12 eV/Å (rms). Relaxing the saddle in r²SCAN moved atoms by up to 0.19 Å. That took 1 step for the saddle.", "In the supercell the potential has 1.89 eV for the saddle that limits its own easiest path, and on the same structures, with no atom moved, a second potential, PET-OMat, has 2.12 eV.", "The search follows a limited number of forms and hops, and can miss a lower path. Of 3 candidate hops, 1 was followed to a saddle."]}, "run_times": {"this_property": ["The learned potential PET-MAD, relaxations and nudged elastic bands for a vacancy's hops (63 atoms, at least 1 path, minima and saddles relaxed again with 255 atoms): 44 s on 16 vCPUs (Intel Xeon).", "The learned potential PET-MAD, finite-difference Hessian to precondition DFT's steps, 2 runs (63 atoms): 49 to 51 s each on 4 vCPUs (Intel Xeon).", "r²SCAN single point, 3 runs (63 atoms, 4×4×4 k-mesh): 42 s to 2.4 min each on 16 vCPUs (AMD EPYC), summing to 4.7 min.", "Together these used 94 vCPU-minutes."]}}